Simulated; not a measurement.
{"formula": "Pd2ZnIn", "space_group": "P4/mmm", "property": "Bader charges", "method": {"name": "r²SCAN, with Bader's analysis of the density", "program": "our DFT code", "known_error": "In our tests on over 100 crystals, our DFT code's and VASP's mean charges of an element differed by 0.01 e in the median, and by about 0.3 e at most, in perchlorates, where our DFT code's match a calculation with all the electrons."}, "notes": ["A Bader charge is not an oxidation state: in a salt it's usually smaller, and in an alloy it also counts how the atoms share the space.", "Our own script averages the atoms' charges, and gives any maximum of the density on a bond between two like atoms of a non-metal or metalloid to those atoms.", "Electrons between the atoms, as in an electride, count as an atom's unless the density has a maximum there."], "caution": "The crystal's structure or ground state is in some doubt; see the notes after the results.", "structure": {"cell": {"a": 4.331, "c": 3.364}, "sites": [["Pd", "2e", 0, 0.5, 0.5], ["Zn", "1a", 0, 0, 0], ["In", "1c", 0.5, 0.5, 0]], "relaxed_in": "r²SCAN", "starting_structure": "a calculated one from the Open Quantum Materials Database"}, "values": {"mean_charges_e": {"Pd": -0.56, "Zn": 0.44, "In": 0.67}, "mean_basin_volumes_Å3": {"Pd": 17.8, "Zn": 12.4, "In": 15.2}}, "ground_state": {"method": "r²SCAN", "program": "our DFT code", "energy_above_hull_meV_per_atom": 42, "magnetic_order": "none"}, "notes_on_the_results": {"notes": ["The remaining notes are on the crystal's structure and ground state.", "Another structure of this formula, one from the Materials Project in space group Fm-3m, lies 16 meV per atom below the crystal."]}, "run_times": {"this_property": ["Our DFT code, r²SCAN single point with Bader charges (4 atoms, 3,146 k-points): 28 s on 4 vCPUs (Intel Xeon)."]}}